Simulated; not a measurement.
{"step": "Ti(CH3NCH2)(N(CH3)2)2(Cp)* → Ti(N(CH3)2)2(Cp)* + CH3NCH2*", "abbreviations": {"Cp": "cyclopentadienyl, C5H5"}, "face": "C54-TiSi₂(131)", "about": "Part of a network of reactions for the thermal atomic layer deposition of TiSi2 on itself. The slab was cut from the crystal at rev-vdW-DF2's lattice (a = 4.805, b = 8.267, c = 8.541 Å), and is 7.5 Å thick, with its lowest 50% of atoms held and Si and Ti outermost. In rev-vdW-DF2 its surface energy is 10% above that of the lowest face that was tried, (111), at chemical potentials midway between those of the film's equilibria with its two neighbouring solids. In rev-vdW-DF2's tests of this slab with Cl, CO and an adatom, a finer k-mesh than the energies' moved an energy of adsorption by up to 0.01 eV (0.8%), a wider cell (where the site was the same) by 0.008 eV (0.5%), and more held layers by 0.01 eV (0.7%), where the percentages are of those energies' mean size. By rev-vdW-DF2's static energies this ending would take up more Si even at the film's Si-poor limit, so a lone fragment here binds to a face that would probably be partly covered. The film is taken to be this form of the crystal, though it may grow in another, or be amorphous.", "method": "Plane-wave PAW DFT in our DFT code. rev-vdW-DF2 made the structures and vibrations, from starts that learned potentials proposed, and r²SCAN+rVV10, optB88-vdW and RPBE are single points on those structures. optB88-vdW is close kin to rev-vdW-DF2, so their agreement shows little, and RPBE has no dispersion, so it binds large fragments too weakly. A star marks what is adsorbed. Each fragment is alone in its cell on a clean face, where a film that grows is crowded and rough. Energies are electronic, with no zero-point energy unless they say so. The slab is Ti40Si80, with its lowest 60 atoms held, in a cell of 1.84 nm² by 27.5 Å, with a dipole correction. Its k-mesh is 2×2 shifted for structures and 3×3 for energies, which are extrapolated from a Gaussian smearing of 0.2 eV. Each energy had a search for lower electronic states. rev-vdW-DF2's also tested for a magnet, and the other methods have spin only where it found one. Wavenumbers are with the slab held still, so by the reduced mass the stretch of a bond to one of its atoms is too low, by up to about half where that atom is much the lighter. Reactants and products are each at their lowest found, and apart, from runs that aren't among those timed here. Atoms count as bonded within 1.22 times the sum of their covalent radii plus 0.1 Å, and hollows of different stacking aren't told apart.", "search": "The learned potential PET-MAD began 18 scans and 40 guesses with the bonds half made, and refined the lowest, which it also tried at 24 other places. Another learned potential climbed from 32 copies of the lowest tops. DFT tried 3 of the lowest paths, and a lower one may exist. Moves between sites and conformers are taken to be faster than the step. One calculator jumped between all these structures, which is the likely cause of any warning on its trajectory's energy.", "known_errors": ["Against 15 barriers of small molecules on Ru, Rh, Ir and NiAl, derived from measurements (three are those of functionals that match molecular beams, one of them RPBE), the mean absolute error was 0.41 eV (46% of the mean size) in rev-vdW-DF2, 0.50 (55%) in r²SCAN+rVV10, 0.35 (39%) in optB88-vdW and 0.16 (18%) in RPBE. On average rev-vdW-DF2 put the 7 from the gas 0.56 eV (77%) too low, the 5 splittings on the surface 0.29 eV (31%) too low and the 3 recombinations 0.28 eV (22%) too high. In rev-vdW-DF2, 29 differences between them of over 0.2 eV (0.87 on average) were 58% off, and 86% had the right sign. So rev-vdW-DF2 missed our pass mark (0.2 eV and 25%, with differences under 50% off and 85% right in sign). RPBE met it. Trends between faces are barely tested. No measured case had a halogen, a precursor or a large ligand, or was on Mo or a silicide.", "In all 26 whole reactions that were checked against tabulated enthalpies (of metal halides, carbonyls and RuO₄), all four methods put the way from the gaseous precursor to the film too far uphill, by a mean 1.6 to 1.9 eV a molecule (47% to 57% of the mean size). Their spread doesn't show this error, and how it's shared among the steps is unknown.", "A random 162 steps were searched again on PET-MAD alone, about three times as hard and from another seed. In rev-vdW-DF2 its top was over 0.1 eV lower (about 14% of a typical barrier) in 24, and that much higher in 11. Only 10 of the lower ones were converged saddles that lead to the products, and those were at most 0.5 eV lower.", "As a test of the program alone, VASP made r²SCAN+rVV10 single points on the same structures for 1099 steps of smaller fragments without spin. Its barriers differed from our DFT code's by a mean 0.004 eV (0.6% of their mean size), and by at most 0.03."], "outcome": "The top is a saddle that was converged on DFT's forces, with a negative curvature along its mode. DFT relaxations from its two sides gave the structures before and after it. Those could stop at 0.05 eV/Å, so either may be a shelf and no true minimum. The Ti–N distance is already 2.90 Å in the minimum before this saddle, which is past what counts as a bond. ", "top_above_the_reactants_eV": {"rev-vdW-DF2": 0.32, "r²SCAN+rVV10": 0.36, "optB88-vdW": 0.35, "RPBE": 0.37, "range": "0.05 eV, 14% of their mean size (0.04 eV without RPBE)"}, "reaction_energy_eV": {"rev-vdW-DF2": -1.74, "r²SCAN+rVV10": -1.89, "optB88-vdW": -1.73, "RPBE": -1.84, "range": "0.16 eV, 9% of their mean size (0.16 eV without RPBE)", "signs": "agree"}, "rates": {"about": "By transition-state theory, at kT/h over the highest in free energy of the top and the two sides, with no tunnelling, diffusion or count of equivalent paths. Where two fragments meet, a constant is per site, and is to be multiplied by both coverages. The adsorbate's atoms vibrate harmonically on a rigid slab, with imaginary modes and those under 50 cm⁻¹ raised to that, which understates the entropy of what is loosely bound.", "°C": [200, 300, 400], "forward": {"rev-vdW-DF2_zero_point_change_to_the_top_eV": -0.02, "rev-vdW-DF2_prefactor_over_the_top_at_300_°C_per_s": "2.1e+12", "log10_rate_constant_per_s": {"rev-vdW-DF2": [9.2, 9.7, 10.1], "r²SCAN+rVV10": [8.7, 9.4, 9.8], "optB88-vdW": [8.8, 9.4, 9.9], "RPBE": [8.6, 9.2, 9.7], "range": [0.6, 0.5, 0.4], "range_without_RPBE": [0.5, 0.3, 0.3]}}, "backward": {"rev-vdW-DF2_zero_point_change_to_the_top_eV": -0.06, "rev-vdW-DF2_prefactor_over_the_top_at_300_°C_per_s": "1.3e+13", "log10_rate_constant_per_s": {"rev-vdW-DF2": [-8.2, -4.4, -1.8], "r²SCAN+rVV10": [-10.3, -6.2, -3.3], "optB88-vdW": [-8.5, -4.7, -2.0], "RPBE": [-9.9, -5.8, -3.0], "range": [2.1, 1.8, 1.5], "range_without_RPBE": [2.1, 1.8, 1.5]}}}, "in_rev-vdW-DF2": {"apart": {"Ti(CH3NCH2)(N(CH3)2)2(Cp)*": "Ti to 2 Si and 2 Ti; C to 1 Si; N to 1 Ti (×2); C to 1 Ti (×5)", "Ti(N(CH3)2)2(Cp)*": "Ti to 3 Si and 2 Ti; N to 1 Ti (×2); C to 1 Ti; H to 1 Ti", "CH3NCH2*": "C to 1 Si; N to 1 Si and 1 Ti"}, "along_the_path": {"before": {"eV_against_the_top_on_the_structures_mesh": -0.23, "parting_Ti1–N5_Å": 2.9, "bonded": "Ti to 2 Si and 2 Ti; C to 1 Si; N to 1 Ti (×2); C to 1 Ti (×5)"}, "top": {"eV_against_the_top_on_the_structures_mesh": 0.0, "parting_Ti1–N5_Å": 3.62, "bonded": "Ti to 2 Si and 3 Ti; C to 1 Si; N to 1 Si and 1 Ti; N to 1 Ti; C to 1 Ti (×5)"}, "after": {"eV_against_the_top_on_the_structures_mesh": -0.12, "parting_Ti1–N5_Å": 3.93, "bonded": "Ti to 2 Si and 3 Ti; C to 1 Si; N to 1 Si and 1 Ti; N to 1 Ti; C to 1 Ti (×5)"}}, "at_the_top": {"bonds_to_the_slab_Å": {"Ti1–Si(s)": [2.48, 2.6], "Ti1–Ti(s)": [2.93, 3.35, 3.36], "C2–Si(s)": [1.92], "N5–Ti(s)": [2.12], "N5–Si(s)": [2.37], "N14–Ti(s)": [2.09], "C28–Ti(s)": [2.43], "C30–Ti(s)": [2.43], "C32–Ti(s)": [2.41], "C34–Ti(s)": [2.42], "C36–Ti(s)": [2.43]}, "own_bonds_Å": {"C2–N5": 1.46, "N5–C6": 1.46, "Ti1–N14": 2.13, "C10–N14": 1.48, "N14–C15": 1.47, "Ti1–N23": 1.96, "C19–N23": 1.46, "N23–C24": 1.46, "C28–C30": 1.41, "C30–C32": 1.42, "Ti1–C34": 2.62, "C32–C34": 1.42, "Ti1–C36": 2.5, "C28–C36": 1.43, "C34–C36": 1.43}, "bader_charge_e": -1.27, "bader_charges_e": {"Ti1": 1.52, "C2": -0.32, "N5": -1.13, "C6": 0.32, "C10": 0.28, "N14": -1.17, "C15": 0.29, "C19": 0.32, "N23": -1.1, "C24": 0.32, "C28": -0.13, "C30": -0.12, "C32": -0.13, "C34": -0.23, "C36": -0.27}, "work_function_eV": {"clean": 4.37, "with_it": 3.65}, "d_band_centre_of_the_bonded_atoms_when_clean_eV": 1.04, "largest_move_of_a_slab_atom_Å": 0.46, "wavenumbers_cm-1": "54i 59 67 82 90 103 123 133 147 155 172 192 198 203 212 218 226 235 246 262 262 272 278 284 289 297 312 337 356 372 408 439 487 533 576 577 615 681 717 731 797 818 825 850 883 884 897 930 1007 1016 1029 1031 1039 1053 1056 1056 1062 1085 1087 1097 1101 1104 1113 1114 1118 1184 1196 1214 1261 1349 1360 1373 1375 1380 1385 1399 1408 1412 1415 1416 1420 1425 1427 1436 1439 1440 1445 1447 1458 2820 2848 2852 2854 2862 2882 2885 2891 2902 2910 2942 2967 2986 2995 3001 3007 3018 3045 3088 3131 3140 3149", "structure_Å": "Ti1 0.00 0.00 1.82; C2 3.84 0.13 1.67; H3 3.09 -0.50 2.18; H4 4.73 0.21 2.33; N5 3.28 1.44 1.33; C6 3.50 2.38 2.42; H7 4.58 2.50 2.64; H8 3.10 3.37 2.18; H9 3.03 2.01 3.35; C10 -1.29 -2.64 2.74; H11 -1.00 -2.45 3.79; H12 -2.16 -3.32 2.73; H13 -0.44 -3.15 2.25; N14 -1.62 -1.37 2.05; C15 -2.82 -0.83 2.70; H16 -2.62 -0.60 3.77; H17 -3.64 -1.56 2.66; H18 -3.17 0.08 2.19; C19 0.87 0.10 4.73; H20 0.28 1.03 4.68; H21 1.88 0.37 5.11; H22 0.41 -0.55 5.49; N23 0.96 -0.58 3.44; C24 1.71 -1.81 3.62; H25 2.73 -1.60 4.00; H26 1.23 -2.47 4.37; H27 1.81 -2.37 2.68; C28 -1.92 3.26 2.43; H29 -3.01 3.29 2.45; C30 -1.05 4.37 2.33; H31 -1.37 5.40 2.22; C32 0.28 3.90 2.40; H33 1.17 4.53 2.37; C34 0.25 2.50 2.58; H35 1.14 1.88 2.74; C36 -1.12 2.09 2.60; H37 -1.54 1.14 2.95; Si(s) -0.63 0.53 -0.64; Ti(s) 2.10 1.29 -0.43; Ti(s) -0.65 2.96 0.39; Ti(s) -1.39 -1.86 0.04; Si(s) 1.23 -1.14 -0.01; Si(s) 4.32 -0.51 -0.07; Si(s) 4.72 2.08 -0.44"}}, "notes": ["Whatever has over nine atoms other than H is in a wider cell than the rest. Each energy is taken against its own cell's clean slab."], "doubts": ["Some of these results are doubtful; see the notes after them."], "notes_on_the_results": {"doubts": ["Ti(CH3NCH2)(N(CH3)2)2(Cp)* is 0.48 eV higher in rev-vdW-DF2 in the lowest pose found with no bond past the usual limit."]}, "run_times": ["a search for a fragment's poses with the learned potential PET-MAD (157 atoms): 2,333 s on 16 vCPUs (AMD EPYC).", "a search for a step's saddles with the learned potential PET-MAD (157 atoms): 2,117 s on 16 vCPUs (Intel Xeon).", "rev-vdW-DF2 search for a saddle and its ends in our DFT code, with the learned potential PET-MAD choosing the steps, 4 runs (157 atoms): 583 to 2,875 s each on 16 vCPUs (AMD EPYC, Intel Xeon).", "rev-vdW-DF2 relaxation of a slab in our DFT code (120 atoms): 102 s on 16 vCPUs (AMD EPYC).", "rev-vdW-DF2 single point on a slab in our DFT code, with a search for lower electronic states, 3 runs (120 to 157 atoms): 76 to 869 s each on 16 vCPUs (AMD EPYC, Intel Xeon).", "r²SCAN+rVV10 single point on a slab in our DFT code, with a search for lower electronic states, 2 runs (120 to 157 atoms): 217 to 359 s each on 16 vCPUs (AMD EPYC).", "optB88-vdW single point on a slab in our DFT code, with a search for lower electronic states, 2 runs (120 to 157 atoms): 125 to 223 s each on 16 vCPUs (AMD EPYC, Intel Xeon).", "RPBE single point on a slab in our DFT code, with a search for lower electronic states, 2 runs (120 to 157 atoms): 119 to 221 s each on 16 vCPUs (AMD EPYC, Intel Xeon).", "searches for saddles and their ends with a learned potential, and not DFT (157 atoms): 48 s on one shared H100.", "rev-vdW-DF2 force constants of an adsorbate by finite differences in our DFT code, 7 runs (157 atoms): 1,133 to 2,738 s each on 16 vCPUs (AMD EPYC, Intel Xeon)."]}